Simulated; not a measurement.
{"material": "amorphous Hf₀.₆Si₀.₄O₂ on GaSb", "family": "amorphous insulators on silicon, germanium and other cubic channels", "design": {"channel": "GaSb", "host": "Hf", "guest": "Si", "share": 0.4, "nitrogen": 0}, "what": "one cell of amorphous Hf₀.₆Si₀.₄O₂", "formula": "Hf21O70Si14", "method": "Quenched from the melt with the learned potential PET-MAD, which also gave the vibrations, and relaxed with its cell in r²SCAN (our DFT code). The gap with vibrations is from one snapshot, so its difference from the gap at rest is noisy. A gap is at Γ. It passes over one filled level for every 20 anions, and up to as many empty ones that are spread over fewer than ten atoms. The optical permittivity is from r²SCAN in VASP.", "check_against_measurements": {"summary": "This method failed its check, against internal photoemission from one group on 12 channels and photoemission from seven groups on silicon. Between channels, a change in the insulator's conduction edge over the channel's valence edge was 0.68 eV off (root mean square), where 0.5 was allowed and predicting no change gives 0.70. A change of insulator was 0.69 eV off for electrons, against 0.64, and 0.87 for holes, against 0.92. Without silica, both were about twice as far off as predicting no change. Against internal photoemission, the conduction edges of insulators other than silica lay 0.5 eV too low on silicon, on average, and 0.5 eV too high on germanium. Barriers for holes were 0.7 eV too high on average, and Al₂O₃'s and HfO₂'s on silicon 0.9 to 2.3 eV too high. Nine of the alloy channels weren't compared, SiGe among them. The channel's gap, which the barrier for electrons subtracts, is unchecked, as are the density, the permittivity and the bonds.", "properties": {}}, "caveats": ["By our own rule, a cell is partly crystallised if its cations' strongest Bragg peak is over half a perfect crystal's. Glassy ones have 0.15 to 0.4 of it, and some lie between.", "The hybrid's gaps of these glasses can miss those of real films by about 2 eV either way. Silica's is 9.9 eV against a measured 8.9 (Afanas'ev and Stesmans, 2000)."], "quench_ps": 14.1, "partly_crystallised": false, "density_g_cm3": 5.302, "optical_permittivity_zz": 2.909, "gap_ev": {"r2scan": 4.88, "hse06": 5.983, "dielectric_dependent_pbe0": 7.649, "dielectric_dependent_pbe0_with_vibrations": 7.41}, "cations": {"Hf": {"anions_around": 5.667, "median_bond_angstrom": 2.054}, "Si": {"anions_around": 4.0, "median_bond_angstrom": 1.629}}, "largest_force_left_ev_angstrom": 0.055, "structure_from_learned_potential": {"lattice_angstrom": [[11.782, 0.0, 0.0], [0.0, 11.782, 0.0], [0.0, 0.0, 11.782]], "sites_fractional": [["Hf", 0.0892, 0.1335, 0.9145], ["O", 0.7428, 0.5607, 0.6824], ["O", 0.3734, 0.1646, 0.093], ["Hf", 0.0657, 0.2871, 0.6131], ["O", 0.4061, 0.0445, 0.618], ["O", 0.551, 0.8698, 0.0095], ["O", 0.3818, 0.7018, 0.4472], ["O", 0.2784, 0.1491, 0.8862], ["O", 0.809, 0.0275, 0.7253], ["O", 0.7336, 0.9185, 0.5687], ["O", 0.473, 0.2536, 0.9041], ["O", 0.3583, 0.2613, 0.6876], ["O", 0.3106, 0.8791, 0.8755], ["O", 0.1673, 0.2934, 0.4679], ["Si", 0.0267, 0.4011, 0.8213], ["Hf", 0.0958, 0.1305, 0.3852], ["Si", 0.3578, 0.2284, 0.9709], ["O", 0.2967, 0.4748, 0.4187], ["Hf", 0.8414, 0.2647, 0.4587], ["Si", 0.7367, 0.1697, 0.0383], ["O", 0.1975, 0.9471, 0.7014], ["Hf", 0.1384, 0.3394, 0.0961], ["Hf", 0.3818, 0.8552, 0.0207], ["O", 0.743, 0.1265, 0.4127], ["O", 0.7851, 0.3288, 0.2587], ["O", 0.5554, 0.2303, 0.5571], ["O", 0.7884, 0.2148, 0.6098], ["Si", 0.5124, 0.3048, 0.4535], ["O", 0.6444, 0.2017, 0.1454], ["O", 0.0816, 0.5589, 0.3563], ["O", 0.7543, 0.8235, 0.0343], ["O", 0.6552, 0.9514, 0.2001], ["Hf", 0.2802, 0.1139, 0.7056], ["Hf", 0.6637, 0.6948, 0.9717], ["O", 0.314, 0.9095, 0.4102], ["Si", 0.6083, 0.564, 0.7245], ["O", 0.3166, 0.9556, 0.1371], ["O", 0.4464, 0.0741, 0.279], ["O", 0.2222, 0.3567, 0.2595], ["Si", 0.2673, 0.3421, 0.3888], ["Hf", 0.8696, 0.6364, 0.7675], ["O", 0.9579, 0.2147, 0.3109], ["Hf", 0.155, 0.5997, 0.7483], ["Hf", 0.6168, 0.0711, 0.3081], ["Si", 0.5416, 0.5496, 0.2066], ["Si", 0.9009, 0.2718, 0.199], ["O", 0.9285, 0.1319, 0.8906], ["Hf", 0.3761, 0.0548, 0.4545], ["O", 0.1299, 0.7587, 0.8006], ["O", 0.9624, 0.9033, 0.6112], ["Si", 0.6509, 0.3151, 0.2261], ["Si", 0.6692, 0.9241, 0.0658], ["Hf", 0.3987, 0.5664, 0.5338], ["Hf", 0.5162, 0.274, 0.7411], ["O", 0.9581, 0.3952, 0.5156], ["O", 0.5789, 0.2653, 0.3346], ["O", 0.208, 0.0835, 0.5275], ["O", 0.5957, 0.5848, 0.328], ["O", 0.242, 0.7253, 0.285], ["O", 0.3801, 0.2626, 0.4201], ["O", 0.5538, 0.0231, 0.4554], ["O", 0.5788, 0.6472, 0.8285], ["O", 0.2838, 0.5861, 0.6445], ["O", 0.9984, 0.5341, 0.844], ["O", 0.9329, 0.3237, 0.7523], ["O", 0.0027, 0.6199, 0.6403], ["O", 0.4034, 0.5358, 0.1987], ["O", 0.5925, 0.4226, 0.1738], ["Si", 0.1818, 0.883, 0.8244], ["O", 0.8272, 0.795, 0.7442], ["O", 0.3027, 0.3519, 0.0105], ["O", 0.7296, 0.3951, 0.4654], ["O", 0.0773, 0.3334, 0.9284], ["O", 0.1685, 0.7712, 0.4967], ["O", 0.7947, 0.6161, 0.9153], ["O", 0.9809, 0.3681, 0.1499], ["O", 0.5883, 0.6244, 0.1018], ["O", 0.3599, 0.6964, 0.0368], ["O", 0.5566, 0.6099, 0.6008], ["O", 0.6315, 0.1492, 0.742], ["O", 0.1842, 0.5232, 0.1109], ["O", 0.2507, 0.5517, 0.8757], ["O", 0.2417, 0.1163, 0.2894], ["Hf", 0.9759, 0.5598, 0.4842], ["Hf", 0.1109, 0.9213, 0.5472], ["O", 0.9854, 0.1713, 0.5198], ["O", 0.1168, 0.1761, 0.7331], ["O", 0.1216, 0.4184, 0.7171], ["O", 0.1094, 0.9666, 0.9044], ["Hf", 0.2257, 0.5599, 0.2738], ["O", 0.8548, 0.1776, 0.111], ["Hf", 0.6765, 0.5479, 0.4726], ["Hf", 0.8115, 0.1879, 0.7879], ["Si", 0.3358, 0.0786, 0.1936], ["Hf", 0.3229, 0.5352, 0.0183], ["O", 0.5623, 0.4361, 0.7414], ["O", 0.5086, 0.4372, 0.479], ["O", 0.8262, 0.6165, 0.4479], ["O", 0.7335, 0.251, 0.9308], ["Hf", 0.6747, 0.0802, 0.5833], ["O", 0.0578, 0.9753, 0.396], ["O", 0.1261, 0.1765, 0.0766], ["Si", 0.8345, 0.9067, 0.6624], ["Si", 0.2745, 0.7788, 0.407], ["O", 0.702, 0.0424, 0.0038]]}, "structure_after_r2scan": {"lattice_angstrom": [[11.876, 0.072, -0.035], [0.072, 11.911, -0.296], [-0.035, -0.296, 11.658]], "sites_fractional": [["Hf", 0.1012, 0.1408, 0.911], ["O", 0.7341, 0.5643, 0.6758], ["O", 0.3759, 0.1739, 0.0933], ["Hf", 0.0683, 0.2888, 0.6149], ["O", 0.4117, 0.046, 0.6078], ["O", 0.5569, 0.8605, 0.0054], ["O", 0.3491, 0.6779, 0.4202], ["O", 0.2888, 0.1526, 0.8826], ["O", 0.8336, 0.0213, 0.768], ["O", 0.7304, 0.9349, 0.5947], ["O", 0.4784, 0.2615, 0.9088], ["O", 0.3648, 0.2617, 0.6921], ["O", 0.3127, 0.8725, 0.8666], ["O", 0.1677, 0.2892, 0.4673], ["Si", 0.028, 0.4101, 0.8231], ["Hf", 0.0956, 0.1297, 0.379], ["Si", 0.3626, 0.2362, 0.9721], ["O", 0.296, 0.4662, 0.4261], ["Hf", 0.8408, 0.2556, 0.4654], ["Si", 0.7371, 0.1581, 0.0396], ["O", 0.1998, 0.9542, 0.6984], ["Hf", 0.1354, 0.3497, 0.0996], ["Hf", 0.3878, 0.8505, 0.0105], ["O", 0.7391, 0.126, 0.4081], ["O", 0.7801, 0.3278, 0.2565], ["O", 0.5538, 0.2352, 0.5573], ["O", 0.793, 0.1978, 0.6135], ["Si", 0.5077, 0.3046, 0.4539], ["O", 0.6428, 0.1933, 0.1453], ["O", 0.0902, 0.5559, 0.3694], ["O", 0.7585, 0.8125, 0.0355], ["O", 0.6583, 0.9475, 0.1972], ["Hf", 0.2876, 0.1163, 0.6996], ["Hf", 0.6621, 0.6856, 0.9793], ["O", 0.3329, 0.8986, 0.3917], ["Si", 0.6019, 0.569, 0.7251], ["O", 0.3214, 0.9623, 0.1189], ["O", 0.4466, 0.0751, 0.2703], ["O", 0.2216, 0.3517, 0.2591], ["Si", 0.2653, 0.3375, 0.3884], ["Hf", 0.8649, 0.6357, 0.7656], ["O", 0.9541, 0.2134, 0.3133], ["Hf", 0.1529, 0.6048, 0.7494], ["Hf", 0.6157, 0.0729, 0.2998], ["Si", 0.5407, 0.5434, 0.2105], ["Si", 0.8971, 0.268, 0.2011], ["O", 0.9433, 0.1612, 0.9005], ["Hf", 0.375, 0.0493, 0.4415], ["O", 0.1284, 0.7671, 0.7909], ["O", 0.9551, 0.9055, 0.6122], ["Si", 0.6471, 0.3111, 0.2258], ["Si", 0.6745, 0.9158, 0.062], ["Hf", 0.3941, 0.5689, 0.5312], ["Hf", 0.5203, 0.2796, 0.7454], ["O", 0.9569, 0.3882, 0.5158], ["O", 0.5765, 0.2654, 0.3344], ["O", 0.212, 0.0813, 0.5204], ["O", 0.5912, 0.5751, 0.337], ["O", 0.2149, 0.7322, 0.2728], ["O", 0.3787, 0.2597, 0.4184], ["O", 0.5526, 0.0236, 0.4443], ["O", 0.5738, 0.6538, 0.8324], ["O", 0.2839, 0.5911, 0.6469], ["O", 0.9963, 0.5427, 0.8443], ["O", 0.9376, 0.3283, 0.7517], ["O", 0.9982, 0.6151, 0.6391], ["O", 0.4029, 0.5382, 0.201], ["O", 0.5852, 0.414, 0.1736], ["Si", 0.1844, 0.8882, 0.8181], ["O", 0.8279, 0.793, 0.7455], ["O", 0.3039, 0.3586, 0.0104], ["O", 0.7287, 0.3849, 0.4753], ["O", 0.0826, 0.3499, 0.9303], ["O", 0.1703, 0.7934, 0.4946], ["O", 0.7869, 0.606, 0.9087], ["O", 0.9769, 0.361, 0.1547], ["O", 0.5925, 0.615, 0.1095], ["O", 0.3666, 0.697, 0.0396], ["O", 0.5471, 0.614, 0.6036], ["O", 0.6319, 0.1506, 0.7394], ["O", 0.1855, 0.5266, 0.123], ["O", 0.2388, 0.5617, 0.8835], ["O", 0.2436, 0.1117, 0.2853], ["Hf", 0.9718, 0.5489, 0.4829], ["Hf", 0.0999, 0.9351, 0.5482], ["O", 0.9908, 0.1674, 0.521], ["O", 0.1255, 0.1807, 0.7301], ["O", 0.1226, 0.4235, 0.718], ["O", 0.1147, 0.9748, 0.9019], ["Hf", 0.2337, 0.5677, 0.2879], ["O", 0.8533, 0.1679, 0.1146], ["Hf", 0.6766, 0.5377, 0.4811], ["Hf", 0.8201, 0.1846, 0.7928], ["Si", 0.3372, 0.0835, 0.1839], ["Hf", 0.3169, 0.5387, 0.0237], ["O", 0.5621, 0.4418, 0.7433], ["O", 0.5056, 0.4358, 0.4844], ["O", 0.822, 0.6013, 0.4451], ["O", 0.7312, 0.2385, 0.9354], ["Hf", 0.6605, 0.0847, 0.577], ["O", 0.0579, 0.9776, 0.3899], ["O", 0.1383, 0.1874, 0.0737], ["Si", 0.836, 0.912, 0.6811], ["Si", 0.2631, 0.7845, 0.3931], ["O", 0.7068, 0.0304, 0.0016]]}, "run_times": ["r²SCAN and HSE06 on the channel's crystal in our DFT code (8 atoms): 64 s on 16 vCPUs (AMD EPYC).", "melt, quench and vibrations of the glass with PET-MAD, 6 runs (105 atoms): 1,187 to 1,259 s each on 4 vCPUs (Intel Xeon).", "r²SCAN relaxation of the glass in our DFT code, 6 runs (105 atoms): 178 to 429 s each on 16 vCPUs (AMD EPYC, Intel Xeon).", "levels of the glass in our DFT code, once with HSE06 and twice with dielectric-dependent PBE0, 6 runs (105 atoms): 356 to 573 s each on 16 vCPUs (AMD EPYC, Intel Xeon).", "melt and quench of the insulator on the channel with PET-MAD, 10 runs (259 atoms): 1,084 to 1,282 s each on 16 vCPUs (AMD EPYC).", "r²SCAN relaxation of the stack in our DFT code, 10 runs (259 atoms): 357 to 1,014 s each on 16 vCPUs (AMD EPYC, Intel Xeon)."]}